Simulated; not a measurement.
{"formula": "MnInBr3", "space_group": "Pnma", "property": "dielectric response", "method": {"name": "r²SCAN+U+rVV10 (U = 1.7 eV on Mn) finite displacements for the vibrations and the Born charges, by forces and Berry phases, and PBEsol+U (U = 3.9 eV on Mn) perturbation theory for the electronic permittivity, at 0 K, in its magnetic order", "program": "dft", "known_error": "In our tests on magnetic insulators, nearly all with a U, PBEsol's electronic permittivity on its own structures was typically 17% above the measured one (17 crystals, whose mean errors ran from 5 to 40%), and in CrN, where it stood in as it does here, both permittivities were about 35% above those of one measured film."}, "notes": ["The indices and the reflectance, at normal incidence, hold well below the gap and above the vibrations, and the polarisability is by Clausius and Mossotti's relation. A single permittivity is a mean over directions, and the single index and the reflectance follow from the mean electronic permittivity. The principal indices are listed lowest first, and the birefringence is their spread.", "Tensors have x along a and y in the plane of a and b, and a Born tensor is that of the atom at its site's listed position, with a row for each direction of the field. An element's sites are numbered in the structure's order.", "The listed frequencies are harmonic, at Γ and transverse, with each degenerate set given once. Stability away from Γ wasn't calculated.", "The remaining notes are on the crystal's structure and ground state.", "In our tests on five chlorides and bromides, the gap in r²SCAN with a U was up to 1.5 eV too narrow.", "r²SCAN+U+rVV10 can choose the wrong magnetic order, or give one to a crystal that really has none."], "caution": "Some of these results are doubtful; see the notes after them.", "values": {"static_permittivity": 21.9, "electronic_permittivity": 5.36, "ionic_permittivity": 16.5, "refractive_index": 2.31, "principal_refractive_indices": [2.285, 2.324, 2.334], "birefringence": 0.05, "reflectance_below_the_gap": 0.157, "electronic_polarisability_Å3_per_formula_unit": 20.0, "static_permittivity_tensor": [[28.7, 0, 0], [0, 18.7, 0], [0, 0, 18.3]], "electronic_permittivity_tensor": [[5.45, 0, 0], [0, 5.4, 0], [0, 0, 5.22]], "born_charges_e": [{"site": "Mn", "mean": 2.45, "tensor": [[2.39, 0, 0.3], [0, 2.7, 0], [0.18, 0, 2.26]]}, {"site": "In", "mean": 2.28, "tensor": [[2.57, 0, 0.19], [0, 1.97, 0], [0.24, 0, 2.3]]}, {"site": "Br1", "mean": -1.38, "tensor": [[-1.3, 0, -0.28], [0, -1.29, 0], [-0.16, 0, -1.55]]}, {"site": "Br2", "mean": -1.58, "tensor": [[-1.42, 0, -0.27], [0, -1.77, 0], [-0.17, 0, -1.55]]}, {"site": "Br3", "mean": -1.77, "tensor": [[-2.24, 0, 0.33], [0, -1.61, 0], [0.2, 0, -1.46]]}], "infrared_active_frequencies_cm-1": [31, 36, 38, 47, 47, 51, 59, 67, 71, 84, 86, 91, 102, 107, 119, 138, 144, 147, 165, 171, 188, 212], "permittivity_that_each_adds": [0.0, 3.83, 2.08, 2.62, 1.22, 0.24, 1.22, 1.77, 1.24, 0.03, 0.01, 0.15, 0.02, 0.0, 0.0, 1.09, 0.02, 0.0, 0.52, 0.09, 0.37, 0.0], "other_optical_frequencies_cm-1": [26, 28, 29, 35, 38, 45, 47, 48, 49, 58, 61, 67, 71, 71, 74, 76, 82, 82, 87, 88, 89, 90, 90, 102, 118, 126, 138, 145, 145, 145, 146, 175, 176, 195, 204], "highest_polar_longitudinal_frequency_cm-1": 213}, "structure": {"cell": {"a": 9.398, "b": 3.961, "c": 15.195}, "sites": [["Mn", "4c", 0.1626, 0.25, 0.0559], ["In", "4c", 0.4611, 0.25, 0.8245], ["Br", "4c", 0.0241, 0.25, 0.8967], ["Br", "4c", 0.1706, 0.25, 0.4965], ["Br", "4c", 0.2792, 0.25, 0.2118]], "relaxed_in": "r²SCAN+U+rVV10 (U = 1.7 eV on Mn)", "starting_structure": "a calculated one from the Materials Project"}, "ground_state": {"method": "r²SCAN+U+rVV10", "program": "dft", "energy_above_hull_meV_per_atom": 0, "magnetic_order": "antiferromagnetic"}, "notes_on_the_results": {"notes": ["Those differ slightly, which adds to the error of any difference between the runs, and can by itself fail a check.", "Perturbation theory here doesn't take r²SCAN with spin, so the electronic permittivity is PBEsol+U's, on the same structure. HSE06 gave no electronic permittivity. The response to a field didn't converge with the k-points of our usual mesh, and no finer one was run. So PBEsol stood in for HSE06, with a U of 3.9 eV on Mn. In our tests PBEsol+U's value was 8 to 34% above HSE06's in seven magnets, and 81% in one with a narrow gap, so it doesn't compare well with another crystal's in HSE06.", "Of the 16.5 that the ions add to the mean permittivity, 3.83 comes from the vibration at 36 cm⁻¹ (kinetic energy 78% In and 21% Br), 2.62 from that at 47 cm⁻¹ (62% In and 33% Br) and 2.08 from that at 38 cm⁻¹ (66% In and 24% Br). The polar vibrations' mean frequency, weighted by what each adds and taken over inverse squares, is 48 cm⁻¹.", "The lowest optical vibration's kinetic energy is 86% In and 13% Br, and the highest one's 73% Mn and 26% Br.", "The structure's symmetry forbids piezoelectricity.", "For comparison, the crystal was relaxed again and calculated wholly in PBEsol, with a U of 3.9 eV on Mn, without dispersion forces. Its volume there is 1.2% smaller. Its gap on the k-mesh is then 1.73 eV. That gives a mean electronic permittivity of 5.43 and a static one of 21.1, with the lowest vibration at 26 cm⁻¹. That relaxation, and any run in PBEsol with phonons or Berry phases, count in this record's times, but not in its values.", "A separate calculation in HSE06, on the structure that is given, and free to go on to a finer k-mesh, gave a mean electronic permittivity of 4.79."]}, "run_times": {"this_property": ["r²SCAN+U+rVV10 finite-difference Γ-point phonons with their ground state (20 atoms, 36 k-points, spin-polarised): 12 min on 16 vCPUs (Intel Xeon).", "r²SCAN+U+rVV10 single point with Berry-phase polarisation, 21 runs (20 atoms, 48 k-points, spin-polarised): 17 to 29 s each on 16 vCPUs, summing to 7.6 min.", "HSE06 single point (20 atoms, 8 k-points, spin-polarised): 58 s on 16 vCPUs (Intel Xeon).", "HSE06 DFPT permittivity and Born charges with their ground state (20 atoms, 8 k-points, spin-polarised): 22 min on 32 vCPUs (Intel Xeon).", "PBEsol+U single point (20 atoms, 20 k-points, spin-polarised): 16 s on 4 vCPUs (Intel Xeon Gold 6455B).", "PBEsol+U single point (20 atoms, 72 k-points, spin-polarised): 14 s on 16 vCPUs (AMD EPYC).", "PBEsol+U single point with band energies, 5 runs (20 atoms, 72 k-points, spin-polarised): from 11 s (bands at 9 k-points) to 45 s (bands at 48 k-points) on 16 vCPUs, summing to 1.9 min.", "PBEsol+U DFPT permittivity and Born charges with their ground state (20 atoms, 8 k-points, spin-polarised): 88 s on 16 vCPUs (AMD EPYC).", "PBEsol+U DFPT permittivity and Born charges with their ground state (20 atoms, 36 k-points, further k-points of its own for the field's response, spin-polarised): 3.3 min on 16 vCPUs (Intel Xeon).", "PBEsol+U relaxation (20 atoms, 20 k-points, spin-polarised, 6 steps): 59 s on 4 vCPUs (Intel Xeon 6975P-C).", "PBEsol+U relaxation (20 atoms, 72 k-points, spin-polarised, 2 steps): 3 s on one H100 GPU.", "PBEsol+U single point with band energies, 4 runs (20 atoms, 72 k-points, spin-polarised): from 12 s (bands at 12 k-points) to 19 s (bands at 48 k-points) on 16 vCPUs (AMD EPYC), summing to 58 s.", "PBEsol+U single point with band energies, 2 runs (20 atoms, 72 k-points, spin-polarised): 37 s (bands at 19 k-points) and 56 s (bands at 16 k-points) on 4 vCPUs (Intel Xeon 6975P-C).", "PBEsol+U DFPT Γ-point phonons, permittivity and Born charges with their ground state (20 atoms, 36 k-points, further k-points of its own for the field's response, spin-polarised): 3.0 min on 16 vCPUs (AMD EPYC).", "PBEsol+U DFPT Γ-point phonons with their ground state (20 atoms, 165 k-points, spin-polarised): 6.5 min on 16 vCPUs (AMD EPYC).", "Together these used 22 vCPU-hours and 3 s of an H100."]}}